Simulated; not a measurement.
{"formula": "La3SbS6", "space_group": "Cmc2_1", "property": "point defect", "of": {"defect": "S vacancy", "site": ["S", "8b", 0.162, 0.2412, 0.7846]}, "method": {"name": "DD-RSH-CAM supercell at one k-point, with the atoms held where r²SCAN+rVV10 left them after a search in PBEsol, and corrected for its size", "program": "VASP 6.6.1, with our DFT code for the band gap and the permittivities, and pydefect 0.10.1 for the correction", "known_error": "Seven anion vacancies' levels were 0.2 eV from measured ones on average."}, "notes": ["The remaining notes are on the crystal's structure and ground state.", "The gap in r²SCAN+rVV10 is typically 20 to 30% too narrow, by our tests."], "caution": "Some of these results are doubtful; see the notes after them.", "structure": {"cell": {"a": 11.065, "b": 13.846, "c": 7.078}, "sites": [["La", "4a", 0, 0.0998, 0], ["La", "8b", 0.186, 0.3979, 0.0814], ["Sb", "4a", 0, 0.326, 0.6091], ["S", "4a", 0, 0.2699, 0.2306], ["S", "4a", 0, 0.4849, 0.8358], ["S", "8b", 0.162, 0.2412, 0.7846], ["S", "8b", 0.1638, 0.024, 0.2892]], "relaxed_in": "r²SCAN+rVV10", "starting_structure": "a calculated one from the Alexandria database"}, "values": {"host_band_gap_eV": 2.18, "stable_charges": [2, 0], "further_charges_may_be_stable": true, "transition_levels": [{"charges": "+2/0", "above_valence_band_eV": 1.12, "below_conduction_band_eV": 1.07}]}, "ground_state": {"method": "r²SCAN+rVV10", "program": "our DFT code", "energy_above_hull_meV_per_atom": 49, "magnetic_order": "none"}, "notes_on_the_results": {"notes": ["Charges from +2 to 0 were calculated, in a supercell of 60 atoms whose images lie 11.3 Å apart. There, at one mean-value k-point, away from Γ, VASP relaxed nine defect structures with PBEsol, and then, with r²SCAN+rVV10, the best at each charge that the defect held. A relaxation stops, often at its first step in the second functional, once it is predicted to gain under 4 meV more in the first or 8 meV in the second, and that gain is counted. One that runs out of steps may have up to 50 meV left. The size correction (after Kumagai and Oba) uses a static permittivity of 14 to 35 by axis. Of three sites it is on the one that is lowest at a charge of +2, by 0.31 and 0.33 eV in PBEsol. Its other charges were started only there, and on another site its levels may differ. Of the four sites that S has, only three were calculated.", "VASP then ran DD-RSH-CAM on three of the defect's structures and on the perfect cell, with the atoms held. Those are the states that were stable in r²SCAN or might become so, and the hybrid hasn't tested any other charge. The valence-band top is the perfect cell's highest level, moved by r²SCAN's step from its k-point to the true top, and the gap of 2.2 eV is DD-RSH-CAM's by our DFT code. These values leave out spin–orbit coupling, which narrows the ground state's gap by 0.02 eV. DD-RSH-CAM's share of exact exchange falls from 100% at short range to 14% at long range, which is the inverse of the crystal's electronic permittivity, and is half way between at 0.4 Å.", "As the Fermi level rises through the gap, the defect's charge goes from +2 to 0. (+2/0) lies 1.12 eV above the valence-band top and 1.07 eV below the conduction-band bottom. It takes more than one electron at once, but there the charge +1 lies 0.10 eV higher, so near that a negative U isn't shown. No negative state was found to be stable in the gap.", "Counting from the valence-band top, the study from r²SCAN+rVV10's energies, in HSE06's gap of 2.0 eV, has (+2/0) at 0.81 eV. That puts (+2/0) 1.17 eV below HSE06's conduction-band bottom.", "At a charge of +2, its nearest Sb (at first 2.48 Å away) moves about 0.2 Å inwards, and its nearest La (at first 2.93 Å away) moves about 0.15 Å outwards. At a charge of 0, its nearest Sb (at first 2.48 Å away) moves about 0.15 Å outwards, and its nearest La (at first 2.93 Å away) moves about 0.15 Å outwards.", "At a charge of +2, DD-RSH-CAM leaves a force of 1.0 eV/Å, net of any in the perfect cell, on an atom, so that state might gain up to some tenths of an eV by relaxing.", "Much of the conduction-band bottom lies on La, whose 4f levels r²SCAN+rVV10 misplaces, so the defect's levels are less sure than usual. No run was made at a negative charge, since the search stops where PBEsol shows no level of the defect's own for more electrons, so such a state isn't ruled out.", "The study in r²SCAN has these doubts, which the hybrid hasn't tested. With the Fermi level at the conduction-band bottom, Sb on S's site and a distant vacancy of Sb together cost 2.4 eV less, so there this vacancy may turn into such a pair."]}, "run_times": {"this_property": ["Our DFT code, r²SCAN DFPT permittivity and Born charges with their ground state (20 atoms, 32 k-points, further k-points of its own for the field's response): 2.0 min on 4 vCPUs (Intel Xeon Platinum 8488C).", "Our DFT code, RPA@r²SCAN dielectric matrix at one q-point with its ground state (20 atoms, 2 k-points, 2,262 empty bands, 100 eV screening cutoff): 93 s on 16 vCPUs (AMD EPYC).", "Our DFT code, DD-RSH-CAM single point (20 atoms, 16 k-points): 1.9 min on 16 vCPUs (AMD EPYC).", "Our DFT code, DD-RSH-CAM's screened stand-in single point with band energies (20 atoms, 16 k-points, bands at 4 k-points): 4.3 min on 16 vCPUs (Intel Xeon).", "Our DFT code, r²SCAN single point (20 atoms, 16 k-points): 22 s on 4 vCPUs (AMD EPYC).", "Our DFT code, r²SCAN single point (20 atoms, 90 k-points): 33 s on 16 vCPUs (Intel Xeon).", "Our DFT code, r²SCAN single point with band energies, 2 runs (20 atoms, 16 k-points): 20 s (bands at 40 k-points) and 33 s (bands at 48 k-points) on 16 vCPUs (AMD EPYC).", "Our DFT code, HSE06 single point with band energies (20 atoms, 16 k-points, bands at 4 k-points): 3.6 min on 16 vCPUs (AMD EPYC).", "Our DFT code, r²SCAN single point with band energies (20 atoms, 36 k-points, bands at 4 k-points): 49 s on 4 vCPUs (Intel Xeon).", "Our DFT code, r²SCAN DFPT Γ-point phonons, permittivity and Born charges with their ground state (20 atoms, 32 k-points, further k-points of its own for the field's response): 68 s on 16 vCPUs (AMD EPYC).", "pydefect, finite-size charge corrections, 10 runs: 2 to 3 s each on 4 vCPUs (AMD EPYC), summing to 21 s.", "Its runs, timed or not, include those on the perfect crystal, and the semilocal search for the defect's structures."]}}